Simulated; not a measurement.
{"formula": "W2B", "space_group": "I4/mcm", "property": "surface energy and work function", "of": {"face": "(1 0 1)", "termination": "W, with B at 0.29 Å beneath it as cut"}, "method": {"name": "r²SCAN on a slab", "program": "dft", "known_error": "In our r²SCAN tests, work functions were 0.2 eV too low on average and up to 0.7 (37 faces of 16 crystals), and five elements' mean surface energies within 21% of measurement; compounds' are untested."}, "notes": ["The surface stress is rough: in our test on one face of a metal, it went from 0.8 to 1.9 N/m with the mesh and the thickness.", "The cut breaks 44.2 W–W (2.67 to 3.04 Å), 19.7 W–B (2.38 Å) and 4.9 B–B (2.38 Å) bonds per nm², for the two new faces together.", "The slab is bare and stoichiometric. A learned potential (PET-OMat) chose its cut and starting positions, from which r²SCAN relaxed it. A reconstruction may have been missed, and no other thickness was tried.", "The values leave out spin–orbit coupling."], "values": {"surface_energy_J_per_m2": 3.5, "work_function_eV": 4.37, "tensile_surface_stress_averaged_over_directions_N_per_m": 4.3, "outer_atoms_move_out_from_slab_middle_A": {"W": -0.2}}, "structure": {"cell": {"a": 5.561, "c": 4.758}, "sites": [["W", "8h", 0.1699, 0.6699, 0], ["B", "4a", 0, 0, 0.25]], "relaxed_in": "r²SCAN", "starting_structure": "a measured one from the Crystallography Open Database", "slab": {"atoms": 24, "thickness_A": 14.5, "surface_cell": {"a": 4.6, "b": 4.6, "gamma": 105.5}}}, "ground_state": {"method": "r²SCAN", "program": "dft", "energy_above_hull_meV_per_atom": 0, "magnetic_order": "none"}, "run_times": {"this_property": ["The learned potential PET-OMat, screening and relaxations of candidate slabs, 3 runs (at most 112 atoms): from 57 s (1 face) to 3.0 min (13 faces) on 16 vCPUs (Intel Xeon), summing to 4.9 min.", "r²SCAN relaxation in a fixed cell, 5 runs (cell with vacuum): from 70 s (24 atoms, 64 k-points, 5 steps) to 18 min (60 atoms, 28 k-points, 13 steps) on 16 vCPUs, summing to 33 min.", "r²SCAN single point, 7 runs: from 25 s (12 atoms, 1,400 k-points) to 2.1 min (60 atoms, 50 k-points, cell with vacuum) on 16 vCPUs, summing to 6.2 min.", "r²SCAN single point, 3 runs (6 atoms): from 24 s (2,448 k-points) to 29 s (2,800 k-points) on 4 vCPUs (AMD EPYC), summing to 78 s.", "Together these used 12 vCPU-hours.", "These runs were for 5 cuts of its faces together."]}}